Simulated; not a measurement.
{"formula": "La2Ti2O5S2", "space_group": "I4/mmm", "property": "infrared spectrum", "method": {"name": "r²SCAN, from the harmonic vibrations at Γ and the Born charges", "program": "dft", "known_error": "In our tests of r²SCAN on 200 measured infrared and Raman lines of 41 crystals, half of the frequencies were within 1.6% and nine in ten within 7%, soft ones worst, but no intensity was compared with a measurement."}, "notes": ["By symmetry, the optical modes are 4A1g + B1g + 5Eg, seen in Raman spectra alone; 4A2u + 5Eu, seen in infrared spectra alone; and B2u, seen in neither.", "Only a few kinds of bond are examined in naming a mode's motion, so it may also stretch others.", "The lines are at their harmonic, transverse frequencies, and a negative one is imaginary. Stability away from Γ wasn't calculated. Intensities are areas, averaged over directions and for a mole of the formula as it's written. A relative one has the largest as 100, and is null where symmetry forbids the line. Brackets give the direction of the field that is absorbed. Only the main shares of the kinetic energy are given.", "The remaining notes are on the crystal's structure and ground state.", "The gap in r²SCAN is typically 20 to 30% too narrow, by our tests."], "caution": "Some of these results are doubtful; see the notes after them.", "values": {"infrared_active_lines": 9, "strongest_line_cm-1": null, "as_calculated_for_the_unstable_structure": {"strongest_line_cm-1": null, "its_intensity_km_per_mol": null, "total_intensity_km_per_mol": 20958, "highest_polar_longitudinal_frequency_cm-1": 1025, "lines": [{"frequency_cm-1": -91, "symmetry": "Eu (⊥ c)", "relative_intensity": 100, "raman_active": false, "kinetic_energy": "Ti 69%, O 24%", "motion": "stretches Ti–O"}, {"frequency_cm-1": -86, "symmetry": "Eg", "relative_intensity": null, "raman_active": true, "kinetic_energy": "Ti 74%, O 23%", "motion": "stretches Ti–O"}, {"frequency_cm-1": 61, "symmetry": "Eg", "relative_intensity": null, "raman_active": true, "kinetic_energy": "La 65%"}, {"frequency_cm-1": 116, "symmetry": "A1g", "relative_intensity": null, "raman_active": true, "kinetic_energy": "La 85%"}, {"frequency_cm-1": 162, "symmetry": "A2u (∥ c)", "relative_intensity": 10, "raman_active": false, "kinetic_energy": "S 49%, Ti 45%"}, {"frequency_cm-1": 178, "symmetry": "Eu (⊥ c)", "relative_intensity": 37, "raman_active": false, "kinetic_energy": "O 71%, La 24%"}, {"frequency_cm-1": 198, "symmetry": "Eg", "relative_intensity": null, "raman_active": true, "kinetic_energy": "O 65%, La 23%"}, {"frequency_cm-1": 204, "symmetry": "A2u (∥ c)", "relative_intensity": 11, "raman_active": false, "kinetic_energy": "La 44%, S 28%, O 17%"}, {"frequency_cm-1": 235, "symmetry": "Eu (⊥ c)", "relative_intensity": 3, "raman_active": false, "kinetic_energy": "O 90%"}, {"frequency_cm-1": 248, "symmetry": "Eu (⊥ c)", "relative_intensity": 9, "raman_active": false, "kinetic_energy": "S 83%, La 16%"}, {"frequency_cm-1": 262, "symmetry": "A1g", "relative_intensity": null, "raman_active": true, "kinetic_energy": "S 92%"}, {"frequency_cm-1": 264, "symmetry": "Eg", "relative_intensity": null, "raman_active": true, "kinetic_energy": "S 89%"}, {"frequency_cm-1": 287, "symmetry": "B2u", "relative_intensity": null, "raman_active": false, "kinetic_energy": "O 100%"}, {"frequency_cm-1": 300, "symmetry": "B1g", "relative_intensity": null, "raman_active": true, "kinetic_energy": "O 100%"}, {"frequency_cm-1": 351, "symmetry": "A1g", "relative_intensity": null, "raman_active": true, "kinetic_energy": "O 52%, Ti 42%"}, {"frequency_cm-1": 427, "symmetry": "A2u (∥ c)", "relative_intensity": 15, "raman_active": false, "kinetic_energy": "O 76%"}, {"frequency_cm-1": 451, "symmetry": "Eg", "relative_intensity": null, "raman_active": true, "kinetic_energy": "O 98%", "motion": "stretches Ti–O"}, {"frequency_cm-1": 453, "symmetry": "Eu (⊥ c)", "relative_intensity": 7, "raman_active": false, "kinetic_energy": "O 98%", "motion": "stretches Ti–O"}, {"frequency_cm-1": 571, "symmetry": "A1g", "relative_intensity": null, "raman_active": true, "kinetic_energy": "Ti 57%, O 42%"}, {"frequency_cm-1": 886, "symmetry": "A2u (∥ c)", "relative_intensity": 59, "raman_active": false, "kinetic_energy": "O 88%", "motion": "stretches Ti–O"}]}}, "structure": {"cell": {"a": 3.895, "c": 23.469}, "sites": [["La", "4e", 0, 0, 0.3356], ["Ti", "4e", 0, 0, 0.0763], ["O", "2a", 0, 0, 0], ["O", "8g", 0, 0.5, 0.0942], ["S", "4e", 0, 0, 0.2019]], "relaxed_in": "r²SCAN", "starting_structure": "a calculated one from the Alexandria database"}, "ground_state": {"method": "r²SCAN", "program": "dft", "energy_above_hull_meV_per_atom": 6, "magnetic_order": "none"}, "notes_on_the_results": {"notes": ["The mode at 91i cm⁻¹ would give the strongest line if its frequency were real. No line or strength counts as a value, since the structure is unstable.", "The Born charges, as means over directions and each element's atoms, are 3.98 for La, 6.65 for Ti, −3.22 for O and −2.58 for S. A line's dipole needn't follow from the mean Born charges, since their principal values run from −8.38 to −0.83 for O.", "An imaginary frequency means that in r²SCAN the crystal would distort along that vibration. Moving the atoms along the vibration at 91i cm⁻¹ would lower the space group to Imm2 or Fmm2, or further, depending on how its components are combined."]}, "run_times": {"this_property": ["r²SCAN DFPT Γ-point phonons, permittivity and Born charges with their ground state (11 atoms, 128 k-points, further k-points of its own for the field's response): 36 s on 16 vCPUs (AMD EPYC)."]}}